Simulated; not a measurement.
{"property": "binding energies and charge levels of a defect pair", "host": "β-Ga₂O₃", "formula": "Ga2O3", "space_group": "C2/m", "defect": "F on a site of O next to F on a site of O", "symbol": "F_O–F_O", "method": "The defects' values and the gaps are calculated by DFT, and not measured. The main ones are the hybrid HSE06's, with PBE0's and r²SCAN's beside them where those were obtained. The program is the DFT code, a plane-wave PAW code, at 420 eV, with one mean-value k-point in each supercell. In every functional the cell is held at r²SCAN's lattice, and the host's sites and the distances between them are r²SCAN's. At each charge r²SCAN relaxed many starts in the small cell (sites, bonds made or broken, spins and random moves), and the best of those in the main cell. HSE06 then relaxed the best few at the charges that might be stable, with further starts where a carrier might settle on one atom. PBE0, whose gap is wider, relaxed HSE06's lowest states again. Charged cells have Kumagai and Oba's correction (Phys. Rev. B 89, 195205), by our own code, with the static permittivity. Band edges are the perfect crystal's in the same functional, a hybrid's from a coarse mesh plus r²SCAN's change to a fine one, and they aren't shifted to the measured gap. As a check of the size, r²SCAN's lowest structures were relaxed again in the large cell. There is no spin–orbit coupling, dispersion term or vibrational energy. Each run's spin is collinear and fixed. Open shells with no net spin were tried only on dangling bonds in a covalent crystal, or where some moments had turned over by themselves. Holes on separate anions were mostly tried only with parallel spins, so their net spin is undecided.", "known_error": "Against 60 measured levels of pairs, most of them in Si and none a deep one in an oxide, this method's HSE06 missed by 0.09 eV on average and by at most 0.42, so close levels or spins may be in the wrong order, and 14 of the 60 came out metastable or at or beyond a band's edge. Against 18 measured binding energies HSE06 missed by 0.21 eV on average and by at most 0.74, nearly always binding too strongly. Other functionals' values weren't checked against measurements. Levels in wide-gap oxides and nitrides are probably less sure, since they move with the share of exact exchange. The large cell moved about 95% of r²SCAN's levels and bindings by 0.09 eV or less, though it tends to move a layered host's further. Searching 61 defects again, with three times the random moves, found a lower state in HSE06 for 5 of them, by 0.2 to 0.5 eV, and at 7 of 183 stable charges.", "definitions": "The two parts are nearest neighbours of their kinds of site, and an interstitial lies beside its partner or on an atom beside it. A binding energy is the separate parts' energy less the pair's, so it's positive where they attract. At a fixed charge the parts share it in the cheapest way that their counted states allow, which may leave a hole (h⁺) or an electron (e⁻) to the crystal. At a given Fermi level each has its own stable charge, and electrons come and go at that level. A neutral defect is the lowest of its neutral state and its charged ones with their carriers given to the crystal, at the band's edge or self-trapped. Each charge has the lowest sites, shape and spin that were found for it, so a level may join states on unlike sites. Levels are thermodynamic. Stable charges, structures and unlabelled values are HSE06's. A level at or just beyond an edge is of a localised state, and may lie inside the real gap, above all where HSE06's is too narrow. Another functional's values are for the same charges, from its own valence band, and may lie outside its own gap. They're left out where no such state was obtained in it, or its lowest isn't counted. A state isn't counted if a carrier has over 30% of its weight spread on the far half of the atoms, so shallow, hydrogen-like levels are missing, and such a donor or acceptor shows as charged across the gap. Nor is one in which the host breaks down at an extreme charge, by joining its anions with more holes than the parts bring or by further atoms leaving their sites, though most that have a milder charge's shape do count, as do most pairs with v_O at +2. Such states weren't searched in full. A state's energy is its cell's less the perfect cell's, with its electrons exchanged at the valence band's top and no reservoir for its atoms. Its nearest atoms are in Å from its middle. An atom's moment is the spin in its share of the cell, which can be a neighbour's dangling bond's. A small v is a vacancy.", "band_gap_eV": {"HSE06": 4.18, "PBE0": 4.9, "r2SCAN": 3.03}, "binding_energies": {"at_fixed_charge": [{"reaction": "F_O(+1) + F_O(+1) → F_O–F_O(+2)", "binding_eV": {"HSE06": -0.26, "PBE0": -0.26, "r2SCAN": -0.27, "r2SCAN_in_the_large_cell": -0.26}}], "by_fermi_level_in_HSE06": [{"fermi_level": "the host's own trapped hole's", "reaction": "F_O(+1) + F_O(+1) → F_O–F_O(+2)", "binding_eV": {"HSE06": -0.26}}, {"fermi_level": "mid-gap", "reaction": "F_O(+1) + F_O(+1) → F_O–F_O(+2)", "binding_eV": {"HSE06": -0.26}}, {"fermi_level": "the conduction band's bottom", "reaction": "F_O(+1) + F_O(+1) → F_O–F_O(+2)", "binding_eV": {"HSE06": -0.26}}], "between_neutral_defects_in_HSE06": {"binding_eV": {"HSE06": -0.26}, "with_their_carriers_in_the_crystal": ["F_O–F_O(+2)", "F_O(+1)"]}, "further_apart_in_r2SCAN": {"charge": 2, "about": "Some pairings beyond nearest neighbours, on the nearest pair's kinds of site, each relaxed once at its spin, with no search. A negative energy means that it's bound more strongly.", "pairings": [{"sites_apart_Å": 3.92, "energy_above_the_nearest_pair_eV": {"r2SCAN": 0.03}}]}}, "stable_charges_in_HSE06": [2], "charge_transition_levels": [], "levels_at_or_just_beyond_an_edge_in_HSE06": [{"transition": "(+2/0)", "above_valence_band_eV": {"HSE06": 4.28, "PBE0": 4.67, "r2SCAN": 3.36, "r2SCAN_in_the_large_cell": 3.36}, "below_conduction_band_in_HSE06_eV": -0.1, "below_conduction_band_in_PBE0_eV": 0.23}], "parts_alone": {"F_O": {"stable_charges_in_HSE06": [1], "charge_transition_levels": []}}, "states": [{"method": "HSE06", "charge": 2, "stable_for_fermi_levels_eV": [0.0, 4.18], "net_spin_μB": 0, "structure": "One F lies on a 3-fold site of O, with 3 Ga at 1.92 to 2.22 Å. One F lies on a 3-fold site of O, with 3 Ga at 1.92 to 2.22 Å. Those two atoms are 2.97 Å apart.", "energy_eV": {"HSE06": -488.017}, "of_which_Kumagai_Oba_correction_eV": 0.555, "nearest_atoms": ["F -1.19 0.74 0.49", "F 1.19 -0.74 -0.49", "Ga 1.74 -0.76 1.35", "Ga -1.74 0.76 -1.35", "Ga -1.61 -0.87 1.91", "Ga 1.61 0.87 -1.91", "Ga 1.60 -2.39 -1.91", "Ga -1.60 2.39 1.91", "O -1.74 0.76 3.12", "O 1.74 -0.76 -3.12"], "next_state_found": {"method": "HSE06", "higher_by_eV": {"HSE06": 0.1}, "net_spin_μB": 0, "structure": "One F lies on a 3-fold site of O, with 3 Ga at 1.93 to 2.22 Å. One F lies on a 3-fold site of O, with 3 Ga at 1.93 to 2.21 Å. Those two atoms are 2.99 Å apart."}}, {"method": "HSE06", "charge": 1, "stable_for_fermi_levels_eV": null, "net_spin_μB": 1, "structure": "One F lies on a 3-fold site of O, with 3 Ga at 1.95 to 2.10 Å. One F lies on a 3-fold site of O, with 3 Ga at 2.01 to 2.13 Å and 1 O at 2.53 Å. Those two atoms are 3.37 Å apart. Its largest moments, in μB, are 0.37 on Ga and 0.11 on F.", "energy_eV": {"HSE06": -483.004}, "of_which_Kumagai_Oba_correction_eV": 0.146}, {"method": "HSE06", "charge": 0, "stable_for_fermi_levels_eV": null, "net_spin_μB": 0, "structure": "One F lies 0.69 Å from a 3-fold site of O, with 3 Ga at 1.80 to 2.17 Å. One F lies on a 3-fold site of O, with 3 Ga at 1.96 to 2.16 Å and 1 O at 2.51 Å. Those two atoms are 3.80 Å apart. Of the host's other atoms, these have drawn together: Ga–Ga from 3.04 to 2.45 Å.", "energy_eV": {"HSE06": -479.458}, "of_which_Kumagai_Oba_correction_eV": 0}], "search": {"charges_tried": [-2, -1, 0, 1, 2], "r2SCAN_relaxations_in_the_small_cell": 351, "r2SCAN_relaxations_in_the_main_cell": 31, "HSE06_relaxations": 8}, "host_crystal": {"lattice": "relaxed in r²SCAN", "primitive_cell_Å": ["0.0000 3.0389 0.0000", "-1.3883 0.0000 5.6397", "6.1273 -1.5195 0.0024"], "atoms_Å": ["Ga 0.7000 0.0000 1.6630", "Ga 4.0390 1.5195 3.9792", "Ga 3.9246 0.0000 1.0480", "Ga 0.8144 1.5195 4.5941", "O 1.1667 0.0000 3.4363", "O 3.5723 1.5195 2.2059", "O 2.0360 0.0000 0.3591", "O 2.7030 1.5195 5.2830", "O 5.0319 0.0000 4.2674", "O -0.2929 1.5195 1.3748"], "static_permittivity_in_r2SCAN_xx_yy_zz": [10.2, 10.4, 12.2], "supercells": {"small": {"atoms": 80, "nearest_image_Å": 9.5}, "main": {"atoms": 170, "nearest_image_Å": 12.6, "matrix": [[-2, -2, -1], [-4, 1, 0], [1, -1, -2]], "k_point": [0.23, -0.188, -0.083]}, "large": {"atoms": 340, "nearest_image_Å": 16.3}}}, "notes_on_the_results": {"notes_with_values_in_HSE06_unless_they_name_another_method": ["In HSE06 the host traps a hole by itself, 0.24 eV from the band's edge, so a further one that a defect holds no more than 0.05 eV deeper isn't counted."]}, "run_times": ["search of many r²SCAN relaxations, four at a time, in the small cell, 7 runs (80 atoms): 984 to 1,422 s each on 16 vCPUs (AMD EPYC, Intel Xeon).", "r²SCAN relaxation, in the main cell, 33 runs: 52 to 388 s each on 8 vCPUs (AMD EPYC, Intel Xeon).", "HSE06 band edges, in the primitive cell (10 atoms): 16 s on 32 vCPUs (AMD EPYC).", "r²SCAN band edges, in the primitive cell, 2 runs (10 atoms): 4 to 44 s each on 32 vCPUs (AMD EPYC).", "HSE06 relaxation, in the main cell, 9 runs: 6 to 15 s each on one H100.", "r²SCAN relaxation, in the large cell: 58 s on 32 vCPUs (AMD EPYC).", "r²SCAN relaxation, in the large cell, 2 runs: 6 to 7 s each on one H100.", "PBE0 relaxation, in the main cell, 3 runs: 6 to 7 s each on one H100.", "PBE0 band edges, in the primitive cell (10 atoms): 13 s on 32 vCPUs (AMD EPYC)."]}